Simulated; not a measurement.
{"formula": "Li3LaCe2S6", "space_group": "C2/m", "property": "band gap", "method": {"name": "HSE06, without phonons or spin–orbit coupling", "program": "dft", "known_error": "We have no test on such magnets, and in our tests on 44 magnetic insulators of 3d metals HSE06 missed the measured gap by 0.7 eV on average."}, "notes": ["The least direct gap is taken within one spin.", "Coordinates of k are in the reciprocal axes of the conventional cell.", "The remaining notes are on the crystal's structure and ground state.", "r²SCAN leaves the 4f electron of trivalent Ce at the Fermi level, which can make an insulator a metal. A partly filled 4f shell has several states in r²SCAN, and a calculation can end in one that is up to 0.1 eV per atom above the lowest.", "r²SCAN can choose the wrong magnetic order, or give one to a crystal that really has none."], "caution": "The crystal's structure or ground state is in some doubt; see the notes after the results.", "values": {"band_gap_eV": 2.67, "gap_type": "indirect, but nearly direct", "valence_top_at": "zone-boundary point k = (0, 0, 0.5)", "conduction_bottom_at": "zone-boundary point k = (0.5, 0.5, −0.5)", "least_direct_gap_eV": 2.7, "least_direct_gap_at": "zone-boundary point k = (0, 1, 0)"}, "structure": {"cell": {"a": 7.139, "b": 12.377, "c": 6.638, "beta": 110.92}, "sites": [["Li", "2a", 0, 0, 0], ["Li", "4g", 0, 0.3281, 0], ["La", "2d", 0, 0.5, 0.5], ["Ce", "4h", 0, 0.1663, 0.5], ["S", "4i", 0.2483, 0, 0.7562], ["S", "8j", 0.2468, 0.1684, 0.2442]], "relaxed_in": "r²SCAN", "starting_structure": "a calculated one from the Alexandria database"}, "ground_state": {"method": "r²SCAN", "program": "dft", "energy_above_hull_meV_per_atom": 48, "band_gap_eV": 0.64, "magnetic_order": "ferromagnetic", "kind_of_order_is_decided_in_this_method": false}, "notes_on_the_results": {"notes": ["Both edges belong to the majority spin.", "The remaining notes are on the crystal's structure and ground state.", "The magnetic order is undecided, since the lowest states are too close to rank with confidence.", "The gap depends on the order: in r²SCAN and on the same k-points, another state, with opposed spins and no net moment, has a gap that is 0.11 eV wider."]}, "run_times": {"this_property": ["HSE06 single point with band energies (12 atoms, 30 k-points, bands at 4 k-points, spin-polarised): 1.9 min on 16 vCPUs (Intel Xeon)."]}}